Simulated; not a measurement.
{"formula": "BaAg2GeTeSe3", "space_group": "P1", "property": "refractive index and optical absorption", "method": {"name": "r²SCAN+rVV10 by independent particles, moved to HSE06's gap, without excitons, local fields, phonons or spin–orbit coupling", "program": "dft", "known_error": "In our tests on 54 crystals with direct gaps over 1.2 eV, it missed the refractive index measured below the gap by 3% on average, while Abbe numbers were about a quarter too high, and absorption near the edge was often only half the measured."}, "notes": ["The onsets share the error of HSE06's gap. In our tests on 80 compounds of Cu or Ag, HSE06 missed the measured gap by 0.35 eV on average, and was usually too narrow.", "Coordinates of k are in the reciprocal axes of the conventional cell.", "The remaining notes are on the crystal's structure and ground state.", "r²SCAN+rVV10 puts Cu's and Ag's filled d levels too high, so such a compound's gap is typically 0.6 to 1.1 eV too narrow, and can close."], "caution": "Some of these results are doubtful; see the notes after them.", "structure": {"cell": {"a": 6.522, "b": 6.582, "c": 6.675, "alpha": 112.35, "beta": 114.11, "gamma": 100.65}, "sites": [["Ag", "1a", 0, 0, 0], ["Ag", "1a", 0.379, 0.3477, 0.0063], ["Ba", "1a", 0.2007, 0.6664, 0.531], ["Ge", "1a", 0.6655, 0.1412, 0.4871], ["Te", "1a", 0.0247, 0.5168, 0.9044], ["Se", "1a", 0.3093, 0.1692, 0.486], ["Se", "1a", 0.6575, 0.1313, 0.1251], ["Se", "1a", 0.7137, 0.8003, 0.5051]], "relaxed_in": "r²SCAN+rVV10", "starting_structure": "a calculated one from the Open Quantum Materials Database"}, "values": {"refractive_index_at_long_wavelengths": 2.78, "electronic_permittivity": 7.72, "refractive_index_at_589_nm": 3.12, "refractive_index_at_589_nm_by_polarisation": {"at 42° from a": 2.91, "at 33° from b": 3.17, "at 48° from c": 3.27}, "birefringence_at_long_wavelengths": 0.224, "birefringence_at_589_nm": 0.367, "abbe_number": null, "onset_of_direct_absorption_at_1_per_μm_eV": 1.82, "onset_above_band_gap_eV": 1.19, "onset_of_direct_absorption_at_10_per_μm_eV": 2.61, "direct_absorption_at_589_nm_per_μm": 2.3, "efficiency_of_an_ideal_solar_cell_0.5_μm_thick_by_direct_absorption_percent": 11.0}, "ground_state": {"method": "r²SCAN+rVV10", "program": "dft", "energy_above_hull_meV_per_atom": 25, "magnetic_order": "none"}, "notes_on_the_results": {"notes": ["Every transition is moved up by 0.46 eV, which makes the least direct gap 0.63 eV, as in HSE06. That is also its band gap.", "The transition across r²SCAN+rVV10's least direct gap, at the zone-boundary point k = (0.5, 0.5, −0.5), is weak: its Kane energy 2|p|²/m is 0.05 eV, as a mean over polarisations. The first transition at that point whose mean Kane energy is 1 eV or more lies 2.62 eV higher.", "Direct absorption that is under 1 per μm, but can still matter in a thick piece, begins at the least direct gap of 0.63 eV.", "Some polarisation reaches 1 per μm at 0.67 eV, but from 0.76 to 1.44 eV none does, and only at 2.06 eV do they all. The first polarisation lies at 21° from b and the last at 30° from a, 49° apart. In between, the strongest absorption falls back to 0.67 per μm, at 1.00 eV.", "Up to 8 eV, the mean ε₂, smoothed, has peaks of 0.36 at 0.8 eV, 8.4 at 3.5 eV, 8.7 at 4.2 eV and 9.5 at 5.7 eV.", "Light of 589 nm lies above the direct gap, so the index there is the real part of a complex one, which we haven't tested and which can change fast with the wavelength. The mean index rises by 0.3634 from 656 to 486 nm, for an Abbe number of 5.8, which doesn't count, since the crystal absorbs at or near those wavelengths.", "Sunlight (AM1.5G) offers 61.3 mA/cm² above the band gap of 0.63 eV, of which a film 500 nm thick on a mirror, with no reflection at its front, absorbs 34.8. With only the radiative loss of a perfect absorber with that gap, a film's efficiency would be 11.0%. That is as uncertain as the absorption near the edge.", "The shift exceeds the gap that it corrects, so the strength of the absorption near the edge is uncertain. If p, d or f levels of Te form a band edge, spin–orbit coupling mixes them, which can brighten a weak or forbidden transition, though not one that parity forbids, and can shrink the spread between polarisations.", "A weaker band lies below the main absorption, and the onset at 1 per μm may be either's."]}, "run_times": {"this_property": ["HSE06 single point with band energies, 2 runs (8 atoms, 4×4×4 k-mesh): 53 s (bands at 7 k-points) and 64 s (bands at 1 k-point) on 16 vCPUs (AMD EPYC).", "HSE06 single point (8 atoms, 4×4×4 k-mesh): 2.1 min on 16 vCPUs (AMD EPYC).", "r²SCAN+rVV10 single point with independent-particle optics, 2 runs (8 atoms, 180 k-points): 37 s (1 k-point for the optics, 16 empty bands) and 5.9 min (45 empty bands) on 16 vCPUs (AMD EPYC).", "Together these used 2.8 vCPU-hours."]}}